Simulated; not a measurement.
{"film": "amorphous In–Ga oxide (In:Ga = 3:1)", "defect": "one added H", "method": "Plane-wave PAW DFT in VASP 6.6.1, with the potentials In_d, Ga_d_GW, Zn, O and H, at 450 eV, in a periodic amorphous cell of about 72 metal atoms, made self-consistent at the one k-point (¼, ¼, ¼). Each run begins with a rough one in PBEsol, which in a charged cell gives a BRMIX warning, as it starts from neutral atoms. Every run is a single point at a structure that r²SCAN relaxed in our DFT code, in a cell that a learned potential had quenched. A defect's structure is a minimum from a search about one site. It needn't be the lowest there, nor its charge the stable one. The cell has one defect for about 100 O, and a uniform background cancels any charge. Its O are matched to the perfect film's by the least movement, which also names any vacant site, and a distance from the defect is from the nearest of that site and its H. r²SCAN and LAK are meta-GGAs, and HSE06 is a screened hybrid. A shift is a core electron's binding energy, as XPS sees it, less its element's mean in the perfect cell. An initial-state shift has no hole, and is that of the depth of r²SCAN's 1s level, for the metals too. A shift with the hole comes from the cost in total energy of taking an electron from one atom's O 1s, In 3d, Ga 2p or Zn 2p shell and out of the cell, while the valence electrons relax, without spin, and the atoms and the other core electrons are held. That cost less the 1s level's depth is set against its mean over eight O, or two atoms of that metal, drawn at random from the perfect cell, and the difference is added to the initial-state shift. A defect's cell is aligned with the perfect one on the levels of the half of the atoms that lie furthest from the defect. The atoms described are any hydroxyl's O, the nearest metal to any H on metal and, where electrons are trapped, the nearby metal or pair of metals whose spheres gain most s electrons in r²SCAN. Beside an H, those must also match the metals that hold the electrons in our DFT code. If that leaves no O or no metal, the most changed one is added, which is that within 4 Å whose 1s level the defect moves most, up or down. In, Ga and Zn count as bonded to O within 2.65, 2.35 and 2.5 Å, and to H within 2.45, 2.2 and 2.25, and H to O within 1.3.", "film's_making": "The film is modelled by 8 cubic, periodic and stoichiometric cells of 180 atoms, with no surface and no hydrogen of their own. A learned potential cooled each from a melt, at 10 K/ps from 1,900 to 700 K, at no pressure. r²SCAN relaxed the cells to zero pressure, though a cube keeps a shear stress of about 1 GPa, and aged them: it put a vacancy (neutral, and +2) or a proton at each O, or a hydride beside each metal atom, relaxed, undid that and relaxed again, and kept any form that was over 0.04 eV lower with no O–O or metal–metal bond. A wider search can still find lower ones. A sputtered or ALD film isn't made so, and its structure may differ.", "known_errors": "An initial-state shift can have the wrong sign beside a defect: in our first 450 or so defects, r²SCAN's hole added 0.4 to 1.0 eV at a hydroxyl, and took 0.3 to 1.0 eV from a metal with trapped electrons, 0.2 ± 0.1 from a hydride's metal and 0.1 ± 0.2 from an O beside a vacancy. Beside a charged defect that was alone, with no free carriers, the shifts would be roughly 0.2 eV higher for each positive charge and lower for each negative one, which can be 100% of them, and that isn't added. The few drawn atoms leave the zero of the shifts with a hole unsure by about 0.04 eV, or 8% of a shift of 0.5 eV. In five defects' cells, a cutoff of 600 eV or four k-points moved r²SCAN's shifts by at most 0.01 eV, or 2% of their mean size. Between gases, such shifts were within about 5% of those of PySCF with all electrons, though each metal had only two or three gases. No larger cell was tried, and no second code has repeated a film.", "lab_check": "Against hydroxyls' measured O 1s shifts in eight crystalline hydroxides and oxyhydroxides, r²SCAN's were 14% (0.16 eV) off on average, mostly too small, which passes our bar of 25%. LAK's and HSE06's were 12% off. In amorphous InGaZnO₄, ZnGa₂O₄ and ZnAl₂O₄, seven separations of O 1s from a metal's line, less the same in that metal's own oxide, were 92% (0.23 eV) off in r²SCAN, which misses that bar, though the sources themselves scatter by 0.1 to 0.3 eV. The shifts of metal–metal bonds in GaSe and InSe had the right sign and were 33% too small, but are too few for a test. No shift at a vacancy or a hydride was checked.", "series": "XPS shifts: added H atoms in amorphous In–Ga oxide (In:Ga = 3:1)", "cell": {"name": "cell 6, site 129", "atoms_with_no_defect": "In54 Ga18 O108", "side_Å": 13.28, "film's_density_g/cm³": 6.51}, "charge": "−1", "hydrogen_is": "a hydroxyl", "atoms_within_4_Å_of_the_defect_or_described_below,_by_their_numbers_in_this_cell,_xyz_in_Å": "H 180: 0.00 0.00 0.00; O 112: 0.48 -0.42 0.81; O 150: -0.69 0.63 -1.13; In 50: -0.57 1.25 1.88; In 42: -0.78 -1.57 -1.59; O 98: 1.15 2.17 0.99; In 47: 2.53 0.46 0.65; O 129: -2.38 0.63 1.03; In 51: 0.73 2.27 -1.69; In 37: -0.21 -2.59 1.35; O 92: -1.90 -2.31 0.06; O 91: 1.05 -1.38 -2.62; O 165: 2.55 1.11 -1.52; O 87: 0.55 -3.14 -0.50; O 102: -0.73 -1.34 2.96; In 4: -2.66 1.24 -1.68; O 115: 3.07 -1.60 0.41; In 38: -3.40 -1.16 0.98; O 94: -2.33 -0.68 -2.86; O 149: 2.51 0.10 2.78; O 179: -0.29 1.30 -3.66; In 17: 2.44 -2.83 -1.27; In 14: -1.46 3.84 -0.24", "about_this_form": ["Its H is bonded as at charge +1, and metals nearby trap the two further electrons. Except in Ga-rich films with no In, such forms nearly always lie over their site's form at +1 in HSE06, even with the Fermi level at the conduction edge."], "atoms": [{"line": "O 1s of atom 112", "is": "a hydroxyl's O", "neighbours_(and_how_many_O_each_metal_has)": "In at 2.23 Å (6 O), In at 2.24 Å (5 O), In at 2.35 Å (6 O); H at 1.027 Å", "from_the_defect_Å": 1.03, "in_the_perfect_film": "In at 2.19 Å (6 O), In at 2.23 Å (6 O), In at 2.29 Å (6 O), In at 2.36 Å (6 O)", "moved_from_there_Å": 0.48, "initial-state_shift_in_r²SCAN_eV": 0.25, "of_which_the_change_from_the_perfect_film_eV": 0.56, "shift_with_the_hole_eV": {"r²SCAN": 0.65, "LAK": 0.73, "HSE06": 0.62}}, {"line": "In 3d of atom 14", "is": "a metal with a share of the trapped electrons", "neighbours": "O at 2.07, 2.22 and 2.33 Å; nearest metal In at 3.06 Å", "from_the_defect_Å": 4.11, "in_the_perfect_film": "O at 2.02, 2.05, 2.20, 2.20 and 2.27 Å; nearest metal In at 3.19 Å", "moved_from_there_Å": 0.47, "s_electrons_gained_in_r²SCAN": 0.15, "initial-state_shift_in_r²SCAN_eV": 0.41, "of_which_the_change_from_the_perfect_film_eV": 0.23, "shift_with_the_hole_eV": {"r²SCAN": -0.27, "LAK": -0.25, "HSE06": -0.31}}], "other_atoms_within_4_Å": {"columns": "the atom (and its neighbours), its distance from the defect in Å, its initial-state shift in r²SCAN, and the change in that from the perfect film, in eV", "rows": ["O 150 (In3) 1.47 -0.35 -0.56", "In 50 (5 O, was 6 O) 2.33 0.28 -0.18", "In 42 (6 O) 2.36 0.06 0.03", "O 98 (In3) 2.65 -0.11 0.06", "In 47 (6 O) 2.65 -0.03 -0.01", "O 129 (In3, was In4) 2.67 -0.36 -0.37", "In 51 (5 O) 2.92 0.59 0.33", "In 37 (6 O) 2.93 -0.10 -0.03", "O 92 (In3Ga) 3.00 0.00 -0.02", "O 91 (In3Ga) 3.14 -0.27 -0.06", "O 165 (In4) 3.17 0.34 -0.13", "O 87 (In4) 3.23 -0.22 0.08", "O 102 (In2Ga, was In3Ga) 3.33 0.17 -0.43", "In 4 (5 O, was 6 O) 3.38 0.23 0.36", "O 115 (In2Ga) 3.49 -0.31 -0.03", "In 38 (5 O) 3.73 -0.51 -0.18", "O 94 (In3Ga) 3.75 0.48 -0.37", "O 149 (In3) 3.75 -0.06 0.01", "O 179 (In2Ga) 3.90 -0.15 -0.23", "In 17 (6 O) 3.94 -0.68 0.11"]}, "initial-state_shifts_in_r²SCAN_of_the_cell's_107_O_other_than_a_hydroxyl's": {"mean_change_from_the_perfect_film_of_the_12_within_4_Å_eV": -0.17, "greatest_eV": {"here": 0.88, "at_the_same_sites_in_the_perfect_film": 0.85}, "number_over_+0.8_eV": {"here": 1, "at_the_same_sites_in_the_perfect_film": 3}}, "rough_addition_to_the_shifts_beside_the_defect_if_it_were_alone,_with_no_background_or_free_carriers,_as_a_point_charge_in_the_film's_calculated_static_permittivity_eV": -0.17, "mean_seconds_for_one_hole_on_16_vCPUs,_with_the_last_two_starting_from_r²SCAN's_orbitals": {"the start in PBEsol": 298, "r²SCAN": 459, "LAK": 736, "HSE06": 2672}, "run_times": ["r²SCAN ground state, with core levels and field gradients, in VASP, 2 runs (180 to 181 atoms): 584 to 853 s each on 16 vCPUs (AMD EPYC).", "single points with a core hole in r²SCAN, then LAK, then HSE06, in VASP, 2 runs (181 atoms): 3,099 to 5,237 s each on 16 vCPUs (AMD EPYC).", "LAK ground state, with core levels and field gradients, in VASP (181 atoms): 629 s on 16 vCPUs (AMD EPYC).", "HSE06 ground state, with core levels and field gradients, in VASP (181 atoms): 3,012 s on 16 vCPUs (AMD EPYC)."]}